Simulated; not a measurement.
{"formula": "CuSbS", "space_group": "Pnma", "property": "Bader charges", "method": {"name": "r²SCAN, with Bader's analysis of the density", "program": "our DFT code", "known_error": "In our tests on over 100 crystals, our DFT code's and VASP's mean charges of an element differed by 0.01 e in the median, and by about 0.3 e at most, in perchlorates, where our DFT code's match a calculation with all the electrons."}, "notes": ["A Bader charge is not an oxidation state: in a salt it's usually smaller, and in an alloy it also counts how the atoms share the space.", "Our own script averages the atoms' charges, and gives any maximum of the density on a bond between two like atoms of a non-metal or metalloid to those atoms.", "Electrons between the atoms, as in an electride, count as an atom's unless the density has a maximum there.", "The values leave out spin–orbit coupling.", "The remaining notes are on the crystal's structure and ground state.", "r²SCAN puts Cu's and Ag's filled d levels too high, so such a compound's gap is typically 0.6 to 1.1 eV too narrow, and can close."], "structure": {"cell": {"a": 11.939, "b": 3.996, "c": 5.652}, "sites": [["Cu", "4c", 0.1869, 0.25, 0.0387], ["Sb", "4c", 0.0138, 0.25, 0.3227], ["S", "4c", 0.3191, 0.25, 0.3308]], "relaxed_in": "r²SCAN", "starting_structure": "a calculated one from the Alexandria database"}, "values": {"mean_charges_e": {"Cu": 0.44, "Sb": 0.39, "S": -0.83}, "mean_basin_volumes_Å3": {"Cu": 14.9, "Sb": 28.4, "S": 24.1}}, "ground_state": {"method": "r²SCAN", "program": "our DFT code", "energy_above_hull_meV_per_atom": 39, "magnetic_order": "none"}, "run_times": {"this_property": ["Our DFT code, r²SCAN single point with Bader charges (12 atoms, 324 k-points): 14 s on 16 vCPUs (AMD EPYC)."]}}